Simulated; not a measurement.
{"formula": "LaNi5", "space_group": "P6/mmm", "property": "relaxed structure and ground state", "method": {"name": "PBE+D3", "program": "dft", "in_general": "The crystal is relaxed with density functional theory in a plane-wave PAW code, using PBE+D3, with spin. That is PBE, a GGA functional, with the D3(BJ) correction for dispersion forces. DFT starts from a learned potential's guess (PET-MAD or PET-OMat) where that lies near the starting structure, and from the starting structure too where the guess goes far. A few collinear magnetic orders are tried wherever a moment survives, and the relaxation keeps the starting symmetry unless such an order lowers it. All this is at 0 K, for perfectly ordered crystals, without zero-point energy, spin–orbit coupling or a Hubbard U."}, "values": {"volume_Å3_per_atom": 13.86, "density_g_per_cm3": 8.63, "formation_energy_eV_per_atom": -0.267, "band_gap_eV": 0.0, "magnetic_order": "ferromagnetic", "net_spin_moment_μB_per_formula_unit": 1.37, "largest_atomic_spin_moment_μB": 0.35}, "structure": {"cell": {"a": 4.936, "c": 3.942}, "sites": [["La", "1a", 0, 0, 0], ["Ni", "2c", "1/3", "2/3", 0], ["Ni", "3g", 0.5, 0, 0.5]], "relaxed_in": "PBE+D3", "starting_structure": "a measured one from the Crystallography Open Database", "before_relaxation": {"space_group": "P6/mmm", "cell": {"a": 5.013, "c": 3.987}, "sites": [["La", "1a", 0, 0, 0], ["Ni", "2c", "1/3", "2/3", 0], ["Ni", "3g", 0.5, 0, 0.5]]}}, "measured": ["Measured at an unlisted temperature: a = 5.013 Å and c = 3.987 Å (Kisi et al., Journal of Alloys and Compounds, 1992; COD 1000025). The relaxed volume is 4.1% smaller."], "notes_on_the_results": {"notes": ["Relaxed LaNi₅: space group P6/mmm, 6 atoms in the primitive cell, 13.86 Å³ per atom, 8.63 g/cm³", "Neighbours: La has 18 Ni (6 at 2.85 and 12 at 3.16 Å) and 2 La at 3.94 Å. Ni1 has 9 Ni (6 at 2.43 and 3 at 2.85 Å) and 3 La at 2.85 Å. Ni2 has 8 Ni (4 at 2.43 and 4 at 2.47 Å) and 4 La at 3.16 Å [icosahedron].", "Formation energy: −0.267 eV per atom, from double hcp La (space group P6_3/mmc) and ferromagnetic fcc Ni (space group Fm-3m).", "Magnetism: ferromagnetic, with a net moment of 1.37 μB per formula unit (μ₀M = 0.192 T). The moments within atomic spheres, whose radii are about 0.4 of each atom's shortest bond and so grow with it, are La −0.05, Ni1 0.27, Ni2 0.35 μB. DFT often gives a metal weak moments that the real one lacks, so these may not be real.", "This is the lowest state found from eight collinear starts. On the structure relaxed from parallel spins, rougher runs with fewer k-points give the states these energies in meV per Ni: parallel, 0; no moments, +7.2. With each relaxed and with the full k-points, the best other state lies 5.4 meV per Ni higher.", "Band gap (PBE+D3): none, so it is a metal. The density of states at the Fermi level, averaged over about 0.1 eV, is 0.84 per eV per atom. Its spin polarisation is 39%, in favour of the minority spin."]}, "run_times": {"this_calculation": ["PBE+D3 single point, 10 runs: from 4 s (6 atoms, 441 k-points, light settings) to 20 s (12 atoms, 245 k-points, spin-polarised, light settings) on 4 vCPUs, summing to 1.9 min.", "PBE+D3 relaxation, 2 runs (6 atoms, 640 k-points, 6 steps): 12 s and 23 s (spin-polarised) on 4 vCPUs.", "PBE+D3 single point, 2 runs (6 atoms, 441 k-points, spin-polarised, light settings): 14 to 49 s each on 4 vCPUs (AMD EPYC).", "PBE+D3 single point (6 atoms, 441 k-points, spin-polarised, light settings): 43 s on 16 vCPUs (Intel Xeon).", "PBE+D3 single point with band energies (6 atoms, 1,300 k-points, bands at 213 k-points, spin-polarised): 28 s on 4 vCPUs (AMD EPYC).", "s-dftd3, D3 dispersion energies at several volumes (6 atoms): 1 s on 4 vCPUs (Intel Xeon).", "Together these used 27 vCPU-minutes."]}}